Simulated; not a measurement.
{"formula": "SrTiO3", "space_group": "Pm-3m", "property": "a calculation that gave no result", "of": {"calculation": "a search for hops in a learned potential", "settings": {"ion": "O", "by": "interstitial"}}, "method": {"name": "a search for hops in a learned potential, for the crystal as relaxed in r²SCAN", "program": "UPET 0.3.1, and the DFT code"}, "notes": ["The remaining notes are on the crystal's structure and ground state.", "The gap in r²SCAN is typically 20 to 30% too narrow, by our tests."], "structure": {"cell": {"a": 3.907}, "sites": [["Sr", "1a", 0, 0, 0], ["Ti", "1b", 0.5, 0.5, 0.5], ["O", "3c", 0, 0.5, 0.5]], "relaxed_in": "r²SCAN", "starting_structure": "a measured one from the Crystallography Open Database"}, "ground_state": {"method": "r²SCAN", "program": "dft", "energy_above_hull_meV_per_atom": 0, "magnetic_order": "none"}, "notes_on_the_results": {"notes": ["No barrier is given for interstitial O, since the search in the learned potential failed to reach the saddle of a hop that may decide the barrier, and a second search, in PET-OMat, gave no sound path either. So DFT had no sound path to calculate. The search ran in the learned potential PET-MAD, in a supercell of 80 atoms that repeats every 11.1 Å, with the crystal's lattice held. The interstitial and its saddles were then relaxed again in a cell of 320 atoms (15.6 Å), whose energies are given. The potential has no notion of charge. In PET-MAD the perfect supercell is slightly unstable: relaxed from small random shifts, its atoms end up to 0.14 Å from their sites, and its energy falls by 1.0 meV per atom, or 0.08 eV in all. The hops are those of the distorted supercell, with one of each kind standing for the rest. The interstitial is at (0.09, 0.27, 0.50), with 1 Ti at 1.92 Å and 1 O at 1.45 Å. Energies are counted from the interstitial's lowest form. The lowest hop is one in which 2 atoms move together, by 0.96 and 0.96 Å, with its saddle at 0.03 eV. Of 9 candidate hops, 2 were followed to a saddle, and 1 of those proved to be several hops in a row. Halfway along, and roughly relaxed by the potential in the smaller cell, one hop whose saddle wasn't reached lies at 0.09 eV. The search broke down there, so that is no result. Every barrier, place, length and energy here, but the perfect crystal's, comes from structures that the learned potential relaxed and DFT didn't. Fixed settings of the search for hops, unless a run says otherwise: BFGS relaxes the defect's forms to 0.015 eV/Å or for 150 steps, whichever comes first. A band starts with 5 to 9 images between its ends, and has springs of 1 eV/Å² and the improved tangent. FIRE moves it to 0.3 eV/Å or for 25 steps, and then, with its top image climbing and looser limits for the others, to 0.04 eV/Å or for 80 steps. A band that passes a resting place is split there. A top image that hasn't settled is then moved on its own, by BFGS. A hop is given up if its ends relax to other places, if over 0.12 eV/Å is left on its top image, or if an atom jumps over 2.2 Å between images. In a larger cell BFGS relaxes each form and saddle to 0.01 eV/Å or for 110 steps, with a saddle kept from moving along its band. Any band still running 120 minutes into the search is stopped, and so is any relaxation at 180 minutes. Within one search, any second potential only recalculates the energies, with no atom moved, and its figures aren't given here."]}, "run_times": {"this_calculation": ["The learned potential PET-MAD, relaxations and nudged elastic bands for an interstitial's hops (81 atoms, at least 2 paths, minima and saddles relaxed again with 321 atoms): 18 min on 16 vCPUs (AMD EPYC).", "The learned potential PET-OMat, relaxations and nudged elastic bands for an interstitial's hops (81 atoms, at least 2 paths, minima and saddles relaxed again with 321 atoms): 12 min on 16 vCPUs (AMD EPYC).", "Together these used 7.8 vCPU-hours."]}}